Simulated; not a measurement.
{"fragment": "cyclo[CH(SiH2)CHCHCHCH]", "formula": "SiC5H7", "face": "MnP-type RhSi(011)", "about": "Part of a network of reactions for the thermal atomic layer deposition of RhSi on itself. The slab was cut from the crystal at rev-vdW-DF2's lattice (a = 5.570, b = 3.107, c = 6.393 Å), and is 7.0 Å thick, with its lowest 50% of atoms held and Si outermost. In rev-vdW-DF2 it had the lowest surface energy of 38 endings of 9 low-index faces that aren't polar, each in its smallest cell, at chemical potentials midway between those of the film's equilibria with its two neighbouring solids. In rev-vdW-DF2's tests of this slab with Cl, CO and an adatom, a finer k-mesh than the energies' moved an energy of adsorption by up to 0.02 eV (1.2%), and more held layers by 0.05 eV (3.8%), where the percentages are of those energies' mean size. The film is taken to be this form of the crystal, though it may grow in another, or be amorphous.", "method": "Plane-wave PAW DFT. rev-vdW-DF2 made the structures and vibrations, from starts that learned potentials proposed, and r²SCAN+rVV10, optB88-vdW and RPBE are single points on those structures. optB88-vdW is close kin to rev-vdW-DF2, so their agreement shows little, and RPBE has no dispersion, so it binds large fragments too weakly. A star marks what is adsorbed. Each fragment is alone in its cell on a clean face, where a film that grows is crowded and rough. Energies are electronic, with no zero-point energy unless they say so. The slab is Rh48Si48, with its lowest 48 atoms held, in a cell of 1.58 nm² by 22.5 Å, with a dipole correction. Its k-mesh is 2×2 shifted for structures and 2×2 shifted for energies, which are extrapolated from a Gaussian smearing of 0.2 eV. Each energy had a search for lower electronic states. rev-vdW-DF2's also tested for a magnet, and the other methods have spin only where it found one. Free molecules and solids were relaxed in rev-vdW-DF2 too, in cells and meshes of their own, and each method has one cutoff for them and the slab. Atoms count as bonded within 1.22 times the sum of their covalent radii plus 0.1 Å, and hollows of different stacking aren't told apart. Wavenumbers are with the slab held still, so by the reduced mass the stretch of a bond to one of its atoms is too low, by up to about half where that atom is much the lighter.", "search": "The learned potential PET-MAD relaxed 112 starts, which were made by docking it at random sites. It then tried 96 changes to the lowest. Another learned potential relaxed 144 more starts. DFT relaxed 3 of the proposed structures.", "known_errors": ["Against 9 binding energies of H, O and small molecules on Ru, Rh and Ir, derived from measurements, the mean absolute error was 0.33 eV (29% of the mean size) in rev-vdW-DF2, 0.49 (43%) in r²SCAN+rVV10, 0.33 (29%) in optB88-vdW and 0.29 (25%) in RPBE. In rev-vdW-DF2, all of them were too strong. RPBE's error is mostly that of NH₃ and two alkanes, which it binds too weakly or not at all. In rev-vdW-DF2, 7 differences between them of over 0.2 eV (0.61 on average) were 25% off, and 100% had the right sign. So rev-vdW-DF2 missed our pass mark (0.2 eV and 25%, with differences under 50% off and 85% right in sign). Trends between faces are barely tested. No measured case had a halogen, a precursor or a large ligand, or was on Mo or a compound.", "A random 75 early fragments were searched again, about three times as hard and from another seed. In rev-vdW-DF2 that found a state over 0.1 eV lower (3% of a mean formation energy) in 6 of them, by at most 0.8 eV. The larger ones among them had had about 50 to 65 starts on PET-MAD, where later ones have 112."], "first_starts_that_became_something_else_on_PET-MAD": {"[CH]1[CH][CH]2[SiH2][CH]2[CH]1*": 9, "cyclo[CH(SiH)CHCHCHCH]* + H*": 8, "[CH]1[CH][CH]2[SiH][CH]2[CH]1* + H*": 1}, "formation_energy_eV": {"reaction": "SiH4(g) + 5 CH4(g) → cyclo[CH(SiH2)CHCHCHCH]* + 8.5 H2(g)", "rev-vdW-DF2": 3.44, "r²SCAN+rVV10": 3.93, "optB88-vdW": 3.56, "RPBE": 5.61, "range": "2.17 eV, 52% of their mean size (0.49 eV without RPBE)", "signs": "agree"}, "in_rev-vdW-DF2": {"bonded": "Si to 2 Rh; C to 1 Si (×2); C to 1 Rh", "bonds_to_the_slab_Å": {"Si1–Rh(s)": [2.37, 2.66], "C6–Si(s)": [1.93], "C10–Rh(s)": [2.46], "C12–Si(s)": [1.94]}, "own_bonds_Å": {"Si1–H2": 1.58, "Si1–H3": 1.5, "Si1–C4": 1.92, "C4–C6": 1.55, "C6–C8": 1.51, "C8–C10": 1.38, "C4–C12": 1.57, "C10–C12": 1.51}, "bader_charge_e": -0.89, "bader_charges_e": {"Si1": 2.12, "C4": -0.6, "C6": -0.58, "C8": -0.09, "C10": -0.09, "C12": -0.58}, "work_function_eV": {"clean": 4.84, "with_it": 4.46}, "d_band_centre_of_the_bonded_atoms_when_clean_eV": -2.07, "largest_move_of_a_slab_atom_Å": 0.22, "poses_and_their_eV_above_it_on_the_structures_mesh": [["Si to 2 Rh; C to 1 Si (×2); C to 1 Rh", 0.0], ["Si to 2 Rh and 1 Si; H to 1 Rh; C to 1 Si (×2); C to 1 Rh", 0.12]], "structure_Å": "Si1 0.00 0.00 1.34; H2 -1.55 -0.20 1.58; H3 0.30 1.39 1.82; C4 1.07 -1.19 2.39; H5 0.92 -1.00 3.47; C6 0.76 -2.68 2.07; H7 0.10 -3.18 2.80; C8 2.12 -3.32 1.90; H9 2.28 -4.40 1.91; C10 3.11 -2.37 1.83; H11 4.18 -2.60 1.84; C12 2.58 -0.97 2.03; H13 3.13 -0.39 2.78; Rh(s) 0.58 -0.69 -0.86; Rh(s) -2.02 0.35 -0.36; Si(s) 0.29 -2.93 0.21; Rh(s) 2.59 -2.72 -0.55; Si(s) 2.80 -0.33 0.21"}, "run_times": ["a search for a fragment's poses with the learned potential PET-MAD (109 atoms): 684 s on 16 vCPUs (AMD EPYC).", "relaxations with a learned potential, and not DFT (109 atoms): 20 s on one shared H100.", "rev-vdW-DF2 relaxation of a slab, 4 runs (96 to 109 atoms): 34 to 297 s each on 16 vCPUs (AMD EPYC, Intel Xeon).", "rev-vdW-DF2 single point on a slab, with a search for lower electronic states, 3 runs (96 to 109 atoms): 20 to 604 s each on 16 vCPUs (AMD EPYC, Intel Xeon).", "r²SCAN+rVV10 single point on a slab, with a search for lower electronic states, 2 runs (96 to 109 atoms): 98 to 115 s each on 16 vCPUs (AMD EPYC).", "optB88-vdW single point on a slab, with a search for lower electronic states, 2 runs (96 to 109 atoms): 34 to 37 s each on 16 vCPUs (AMD EPYC).", "RPBE single point on a slab, with a search for lower electronic states, 2 runs (96 to 109 atoms): 19 to 39 s each on 16 vCPUs (AMD EPYC, Intel Xeon).", "rev-vdW-DF2 force constants of an adsorbate by finite differences in the DFT code, 3 runs (109 atoms): 441 to 539 s each on 16 vCPUs (AMD EPYC)."]}